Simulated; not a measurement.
{"material": "amorphous Ti₇₅Ta₂₅ oxide", "family": "optical oxide films and glasses", "design": {"base": "Ti", "second": "Ta", "second_percent": 25, "third": null, "third_percent": 0, "fourth": null, "fourth_percent": 0}, "nominal_atomic_percent": {"O": 68.0, "Ta": 8.0, "Ti": 24.0}, "method": "One cell of this glass, which learned potentials quenched from the melt and DFT then relaxed. One cell's values scatter about the glass's. Springs kept the hot anions from pairing. So fast a quench leaves more disorder than a real glass has, and the composition may really crystallise or unmix. VASP then calculated the cells in r²SCAN+rVV10 at one k-point, without spin. A learned potential proposes how the ions follow a strain or a field, and directions in which it slides are pinned. That can leave one cell's modulus a fifth too high. The moduli are Voigt's averages, an upper bound. Neighbours are counted within 1.32 times the cation's usual distance to its three nearest anions, and their means are over the cations. The mean bond length averages each kind of bond's median. The formation energy is from the elements' crystals and molecules, with no correction. The electrons' responses are plain r²SCAN's. The spectrum is of independent electrons on a finer mesh, with the empty bands raised by HSE06's shift. Tauc's line is fitted where α is 30,000 to 200,000 per cm, and no gap is given where it ends well below the cells' lowest transitions. The index is at 633 nm, from ε∞ in a finite field, with that spectrum's dispersion.", "check_against_measurements": {"summary": "Against measurements on dense films and bulk glasses of oxides and oxynitrides, this method's mean error, and its root-mean-square error in a change, were: density 1% low and 5% (45 cases); Young's modulus 18% low and 21% (29 cases); index 1% high and 3% (34 cases); dielectric constant κ 3% low and 37% (76 cases); Tauc gap 13% low and 23% (31 cases, and 1 with no value). Over amorphous materials of all sorts, they were 1% high and 2% for 50 bond lengths, and 1% high and 13% for 53 coordination numbers. No formation energy or thermal conductivity was compared.", "properties": {"density": {"bar": "met", "least_change_taken_as_resolved": "12%"}, "Young's modulus": {"bar": "missed, with an error in a change of 21% (23% among films), against a bar of 11% and 64% for predicting no change", "least_change_taken_as_resolved": "26%"}, "refractive index": {"bar": "missed, with an error in a change of 4.1% among films, against a bar of 3.5% and 19% for predicting no change", "least_change_taken_as_resolved": "7%"}, "dielectric constant κ": {"bar": "missed, with an error in a change of 37% (45% among films), against a bar of 15% and 90% for predicting no change", "least_change_taken_as_resolved": "57%"}, "Tauc gap": {"bar": "missed, with an error in a change of 23%, against a bar of 9% and 39% for predicting no change", "least_change_taken_as_resolved": "26%"}, "mean bond length": {"bar": "missed, with an error in a change of 2.7% among films, against a bar of 2% and 22% for predicting no change", "least_change_taken_as_resolved": "4%"}, "mean coordination number": {"bar": "missed, with an error in a change of 13% (15% among films), against a bar of 10% and 69% for predicting no change", "least_change_taken_as_resolved": "17%"}}}, "atoms_in_the_cell": {"O": 68, "Ta": 8, "Ti": 24}, "density_g_per_cm3": 5.021, "youngs_modulus_gpa": 111.144, "mean_coordination": 5.5, "mean_bond_length_angstrom": 1.929, "formation_energy_ev_per_atom": -3.207, "static_dielectric_constant": 28.744, "refractive_index": 2.325, "tauc_gap_ev": 4.068, "bulk_modulus_gpa": 85.822, "shear_modulus_gpa": 43.275, "electronic_dielectric_constant": 5.097, "hse06_gap_between_levels_at_gamma_ev": 4.087, "failures": [], "structure_from_the_learned_potential": {"cubic_cell_side_angstrom": 10.686, "positions_angstrom": {"O": [[10.055, 1.111, 3.055], [0.753, 9.725, 1.149], [4.084, 5.177, 8.339], [9.14, 8.607, 1.372], [9.224, 4.144, 1.076], [2.411, 2.835, 0.114], [7.813, 7.564, 6.985], [3.648, 1.275, 6.721], [1.862, 2.036, 4.721], [2.422, 5.496, 2.779], [3.726, 4.885, 0.633], [5.85, 9.707, 0.112], [8.181, 7.187, 4.257], [2.51, 1.064, 1.887], [10.658, 5.497, 4.218], [10.618, 8.429, 3.441], [4.405, 3.607, 6.123], [5.82, 10.262, 6.49], [2.173, 4.792, 5.517], [3.066, 9.55, 5.857], [1.595, 8.958, 8.244], [10.685, 1.587, 0.183], [5.478, 8.161, 5.024], [2.185, 7.394, 4.727], [3.304, 10.014, 0.283], [9.795, 2.182, 8.394], [7.426, 4.738, 7.06], [6.098, 4.939, 9.913], [0.082, 8.044, 5.98], [6.891, 8.503, 2.514], [8.718, 5.337, 9.433], [0.548, 4.428, 9.993], [0.775, 10.428, 6.456], [5.024, 1.506, 1.149], [0.474, 7.113, 10.52], [8.194, 0.116, 0.474], [1.8, 3.253, 7.918], [3.171, 7.356, 9.719], [4.922, 6.586, 2.826], [8.835, 1.708, 5.863], [8.351, 10.256, 4.301], [5.5, 8.234, 8.366], [8.71, 10.117, 7.212], [10.147, 7.462, 8.303], [3.932, 3.193, 3.217], [1.551, 10.32, 3.649], [5.419, 7.319, 0.11], [7.333, 2.548, 10.387], [6.919, 0.282, 8.741], [10.223, 10.073, 9.276], [1.765, 6.125, 7.573], [4.765, 1.68, 9.365], [10.361, 6.13, 1.86], [10.11, 5.341, 6.69], [6.341, 3.835, 1.965], [3.96, 10.106, 8.477], [3.869, 9.15, 3.225], [9.023, 3.403, 3.652], [7.841, 8.419, 9.529], [6.141, 5.373, 4.863], [1.017, 3.322, 2.45], [6.645, 2.687, 4.529], [2.216, 7.899, 1.844], [1.975, 1.014, 9.094], [7.7, 6.306, 0.897], [6.652, 2.201, 7.185], [4.638, 0.933, 4.231], [7.155, 1.24, 2.586]], "Ta": [[2.426, 10.648, 7.498], [8.687, 8.712, 3.362], [3.438, 1.274, 10.674], [8.697, 5.997, 7.621], [7.327, 4.288, 0.45], [8.434, 1.614, 3.998], [0.69, 2.622, 9.392], [7.154, 8.085, 0.582]], "Ti": [[1.264, 9.011, 5.001], [7.062, 8.951, 7.901], [10.036, 10.58, 0.242], [1.139, 1.443, 3.147], [5.701, 2.305, 2.797], [6.682, 0.82, 10.627], [0.872, 6.05, 5.639], [10.242, 4.441, 2.831], [2.808, 4.006, 1.928], [5.39, 1.004, 7.698], [4.683, 9.806, 5.039], [3.254, 7.091, 3.169], [2.609, 9.812, 2.077], [10.288, 9.152, 7.603], [6.292, 6.96, 3.994], [8.401, 1.287, 7.538], [2.847, 4.52, 7.212], [6.264, 3.923, 5.888], [0.327, 7.907, 1.589], [10.038, 5.538, 0.041], [1.47, 7.294, 8.91], [4.484, 8.782, 9.817], [3.61, 2.309, 4.95], [4.491, 5.785, 9.989]]}}, "structure_relaxed_by_dft": {"cubic_cell_side_angstrom": 10.681, "positions_angstrom": {"O": [[10.053, 1.089, 3.065], [0.753, 9.728, 1.177], [4.075, 5.18, 8.331], [9.146, 8.6, 1.381], [9.232, 4.152, 1.063], [2.41, 2.843, 0.107], [7.818, 7.585, 6.941], [3.659, 1.28, 6.74], [1.871, 2.03, 4.73], [2.413, 5.507, 2.795], [3.754, 4.895, 0.647], [5.842, 9.706, 0.09], [8.169, 7.186, 4.266], [2.507, 1.055, 1.876], [10.652, 5.495, 4.217], [10.596, 8.423, 3.465], [4.405, 3.611, 6.108], [5.825, 10.231, 6.499], [2.181, 4.815, 5.512], [3.056, 9.568, 5.845], [1.604, 8.929, 8.211], [10.677, 1.588, 0.203], [5.44, 8.112, 5.025], [2.168, 7.407, 4.745], [3.303, 9.999, 0.284], [9.801, 2.175, 8.416], [7.393, 4.773, 7.071], [6.106, 4.931, 9.877], [0.064, 8.037, 5.999], [6.887, 8.499, 2.508], [8.712, 5.274, 9.422], [0.548, 4.45, 9.98], [0.75, 10.428, 6.476], [5.035, 1.499, 1.139], [0.499, 7.124, 10.549], [8.178, 0.064, 0.471], [1.8, 3.245, 7.909], [3.173, 7.347, 9.715], [4.916, 6.592, 2.802], [8.833, 1.732, 5.867], [8.309, 10.264, 4.325], [5.482, 8.19, 8.34], [8.713, 10.133, 7.223], [10.144, 7.43, 8.332], [3.938, 3.185, 3.209], [1.558, 10.319, 3.654], [5.437, 7.326, 0.093], [7.356, 2.529, 10.359], [6.911, 0.279, 8.728], [10.247, 10.043, 9.291], [1.754, 6.112, 7.571], [4.78, 1.677, 9.369], [10.348, 6.131, 1.863], [10.077, 5.342, 6.683], [6.362, 3.856, 1.94], [3.962, 10.096, 8.475], [3.868, 9.145, 3.232], [9.014, 3.394, 3.621], [7.819, 8.398, 9.48], [6.145, 5.345, 4.832], [1.022, 3.317, 2.453], [6.635, 2.682, 4.518], [2.212, 7.898, 1.872], [1.977, 1.004, 9.109], [7.722, 6.315, 0.851], [6.642, 2.212, 7.178], [4.635, 0.909, 4.242], [7.155, 1.243, 2.566]], "Ta": [[2.426, 10.639, 7.493], [8.66, 8.719, 3.371], [3.43, 1.27, 10.674], [8.69, 6.023, 7.634], [7.358, 4.285, 0.409], [8.422, 1.611, 3.999], [0.711, 2.632, 9.406], [7.18, 8.111, 0.555]], "Ti": [[1.24, 9.016, 5.006], [7.012, 8.952, 7.839], [10.031, 10.581, 0.259], [1.141, 1.445, 3.148], [5.722, 2.341, 2.772], [6.667, 0.822, 10.628], [0.858, 6.056, 5.645], [10.242, 4.443, 2.826], [2.813, 4.03, 1.937], [5.392, 1.008, 7.711], [4.683, 9.787, 5.027], [3.262, 7.099, 3.198], [2.606, 9.802, 2.072], [10.261, 9.149, 7.614], [6.291, 6.935, 3.989], [8.401, 1.311, 7.545], [2.849, 4.517, 7.2], [6.265, 3.916, 5.903], [0.319, 7.903, 1.615], [10.028, 5.566, 0.03], [1.464, 7.279, 8.911], [4.473, 8.767, 9.803], [3.622, 2.293, 4.952], [4.512, 5.785, 9.982]]}}, "run_times": ["melt and quench on the learned potential PET-MAD-S 1.6 (with VASP's single points, to correct its pressure), 6 runs (100 atoms): 5,771 to 8,855 s each on 4 vCPUs (AMD EPYC).", "r²SCAN+rVV10 relaxation in VASP, 6 runs (100 atoms): 538 to 2,302 s each on 16 vCPUs (AMD EPYC, Intel Xeon).", "r²SCAN response to a field in VASP, 4 runs (100 atoms): 1,622 to 2,335 s each on 16 vCPUs (AMD EPYC).", "r²SCAN+rVV10 force constants in VASP, 4 runs (100 atoms): 566 to 874 s each on 16 vCPUs (AMD EPYC, Intel Xeon).", "r²SCAN+rVV10 elastic constants in VASP, 6 runs (100 atoms): 1,072 to 2,740 s each on 16 vCPUs (AMD EPYC, Intel Xeon).", "HSE06 levels in VASP, 4 runs (100 atoms): 188 to 280 s each on 16 vCPUs (AMD EPYC, Intel Xeon).", "r²SCAN optical spectrum in VASP, 4 runs (100 atoms): 549 to 1,086 s each on 16 vCPUs (AMD EPYC)."]}